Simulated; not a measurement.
{"formula": "Mg2Ag3Ga", "space_group": "Cmmm", "property": "plasma frequency and Fermi velocity", "method": {"name": "r²SCAN", "program": "The DFT code and BoltzTraP2 26.3.1", "known_error": "In our tests on 28 metals, its plasma frequencies missed the measured ones by 13% in the median and were mostly too high, most of all in the magnets Fe and FeSn, at 1.7 and 2.6 times the measured."}, "notes": ["BoltzTraP2 interpolated the bands from 2106 irreducible k-points. The sums over the Fermi surface are at 300 K, without spin–orbit coupling. The plasma frequency is Drude's, unscreened. All electrons are taken to have one mean free path λ, which isn't calculated. Correlations that make electrons heavier are left out."], "values": {"plasma_frequency_eV": 7.01, "rms_fermi_velocity_1e5_m_per_s": 12.1, "resistivity_times_mean_free_path_1e-16_ohm_m2": 12.6, "lowest_plasma_frequency_eV": 6.25, "highest_plasma_frequency_eV": 7.55, "resistivity_times_mean_free_path_along_best_axis_1e-16_ohm_m2": 11.1, "resistivity_times_mean_free_path_along_worst_axis_1e-16_ohm_m2": 15.1}, "structure": {"cell": {"a": 4.391, "b": 13.142, "c": 3.624}, "sites": [["Mg", "4i", 0, 0.3366, 0], ["Ag", "2c", 0.5, 0, 0.5], ["Ag", "4j", 0, 0.1656, 0.5], ["Ga", "2a", 0, 0, 0]], "relaxed_in": "r²SCAN", "starting_structure": "a calculated one from the Alexandria database"}, "ground_state": {"method": "r²SCAN", "program": "dft", "energy_above_hull_meV_per_atom": 26, "magnetic_order": "none"}, "notes_on_the_results": {"notes": ["The plasma frequency is 7.55 eV along c, 7.17 along a and 6.25 along b, with a root mean square of 7.01. On their own k-mesh, these sums have 0.23 states per eV and atom at the Fermi level.", "The resistivity times λ is 11.1 × 10⁻¹⁶ Ω m² along c, 12.3 along a and 15.1 along b, with a harmonic mean of 12.6."]}, "run_times": {"this_property": ["r²SCAN single point with band energies (6 atoms, 432 k-points, bands at 132 k-points): 20 s on 4 vCPUs (Intel Xeon).", "r²SCAN single point with band energies, 7 runs (6 atoms, 432 k-points): from 6 s (bands at 320 k-points) to 27 s (bands at 1,053 k-points) on 16 vCPUs, summing to 73 s.", "BoltzTraP2, band interpolation and Boltzmann transport, 4 runs (6 atoms, 4 bands): from 9 s (132 irreducible k-points) to 32 s (2,106 irreducible k-points) on 4 vCPUs (AMD EPYC), summing to 62 s.", "Together these used 25 vCPU-minutes."]}}